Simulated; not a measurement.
{"formula": "PdAu2Zn", "space_group": "P4/mmm", "property": "band gap", "method": {"name": "HSE06, without phonons or spin–orbit coupling", "program": "dft", "known_error": "In our tests HSE06 closed several narrow gaps, of up to 0.3 eV, and an optical one of 0.75 eV. A zero can also be false where the real crystal has a lower symmetry."}, "values": {"band_gap_eV": 0.0, "band_gap_with_spin_orbit_eV": null}, "structure": {"cell": {"a": 3.96, "c": 4.032}, "sites": [["Pd", "1a", 0, 0, 0], ["Au", "2e", 0, 0.5, 0.5], ["Zn", "1c", 0.5, 0.5, 0]], "relaxed_in": "r²SCAN", "starting_structure": "a calculated one from the Alexandria database"}, "ground_state": {"method": "r²SCAN", "program": "dft", "energy_above_hull_meV_per_atom": 0, "band_gap_eV": 0.0, "band_gap_with_spin_orbit_eV": 0.0, "magnetic_order": "none"}, "notes_on_the_results": {"notes": ["HSE06 with spin–orbit coupling wasn't run, since so plain a metal would have no gap with it either."]}, "run_times": {"this_property": ["HSE06 single point with band energies (4 atoms, 250 k-points, bands at 4 k-points): 47 s on 16 vCPUs (AMD EPYC)."]}}